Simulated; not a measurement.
{"formula": "CuGe13Si17P", "space_group": "Pm", "property": "electric field gradients and quadrupole couplings", "method": {"name": "r²SCAN", "program": "dft", "known_error": "In our tests on 74 crystals, 83 quadrupole couplings of various elements lay typically 10% from the measured ones, and within 25% four times in five, though small ones can be far off."}, "notes": ["The gradients are for atoms at rest. Vzz is the tensor's principal value of largest size. A coupling is the size of eQVzz/h, for the isotope's tabulated quadrupole moment Q (Stone, IAEA, INDC(NDS)-0833, 2021). A site's number counts its element's sites in the structure's order."], "caution": "Some of these results are doubtful; see the notes after them.", "structure": {"cell": {"a": 5.504, "b": 3.889, "c": 31.248, "beta": 91}, "sites": [["Cu", "1a", 0.007, 0, 0.0023], ["Ge", "1a", -0.0211, 0, 0.2462], ["Ge", "1a", 0.7267, 0, 0.3099], ["Ge", "1a", 0.7515, 0, 0.5604], ["Ge", "1a", 0.7763, 0, 0.8127], ["Ge", "1a", 0.7245, 0, 0.1813], ["Ge", "1a", 0.9926, 0, 0.4954], ["Ge", "1a", 1.0182, 0, 0.7476], ["Ge", "1b", 0.2806, 0.5, 0.7482], ["Ge", "1b", 0.2559, 0.5, 0.4955], ["Ge", "1b", 0.4614, 0.5, 0.1827], ["Ge", "1b", 0.4711, 0.5, 0.057], ["Ge", "1b", 0.5226, 0.5, 0.6832], ["Ge", "1b", 0.5394, 0.5, 0.9373], ["Si", "1a", -0.0105, 0, 0.372], ["Si", "1a", 0.0159, 0, 0.6224], ["Si", "1a", 0.038, 0, 0.8753], ["Si", "1a", 0.7396, 0, 0.4323], ["Si", "1a", 0.7742, 0, 0.6836], ["Si", "1a", 0.7992, 0, 0.9371], ["Si", "1a", 0.9668, 0, 0.1182], ["Si", "1b", 0.2119, 0.5, 0.1188], ["Si", "1b", 0.2324, 0.5, 0.991], ["Si", "1b", 0.2583, 0.5, 0.6212], ["Si", "1b", 0.2339, 0.5, 0.3712], ["Si", "1b", 0.2297, 0.5, 0.2469], ["Si", "1b", 0.2827, 0.5, 0.8733], ["Si", "1b", 0.474, 0.5, 0.3094], ["Si", "1b", 0.4997, 0.5, 0.5598], ["Si", "1b", 0.5245, 0.5, 0.8123], ["Si", "1b", 0.4958, 0.5, 0.432], ["P", "1a", 0.7386, 0, 0.057]], "relaxed_in": "r²SCAN", "starting_structure": "a calculated one from the Open Quantum Materials Database"}, "values": {"sites": {"Cu": {"Vzz_1e21_V_per_m2": -6.88, "asymmetry": 0.61, "Vzz_axis": "towards a neighbouring P", "isotope": "63Cu", "quadrupole_coupling_size_MHz": 36.6, "highest_NQR_line_MHz": 19.4}, "Ge1": {"Vzz_1e21_V_per_m2": -2.8, "asymmetry": 0.96, "isotope": "73Ge", "quadrupole_coupling_size_MHz": 13.3, "highest_NQR_line_MHz": 2.04}, "Ge2": {"Vzz_1e21_V_per_m2": 2.71, "asymmetry": 0.1, "isotope": "73Ge", "quadrupole_coupling_size_MHz": 12.8, "highest_NQR_line_MHz": 2.14}, "Ge3": {"Vzz_1e21_V_per_m2": 2.82, "asymmetry": 0.19, "isotope": "73Ge", "quadrupole_coupling_size_MHz": 13.4, "highest_NQR_line_MHz": 2.22}, "Ge4": {"Vzz_1e21_V_per_m2": 2.94, "asymmetry": 0.57, "isotope": "73Ge", "quadrupole_coupling_size_MHz": 13.9, "highest_NQR_line_MHz": 2.26}, "Ge5": {"Vzz_1e21_V_per_m2": -1.74, "asymmetry": 0.61, "isotope": "73Ge", "quadrupole_coupling_size_MHz": 8.24, "highest_NQR_line_MHz": 1.33}, "Ge6": {"Vzz_1e21_V_per_m2": -1.51, "asymmetry": 0.77, "isotope": "73Ge", "quadrupole_coupling_size_MHz": 7.14, "highest_NQR_line_MHz": 1.13}, "Ge7": {"Vzz_1e21_V_per_m2": -1.3, "asymmetry": 0.78, "isotope": "73Ge", "quadrupole_coupling_size_MHz": 6.17, "highest_NQR_line_MHz": 0.975}, "Ge8": {"Vzz_1e21_V_per_m2": 1.94, "asymmetry": 0.76, "isotope": "73Ge", "quadrupole_coupling_size_MHz": 9.19, "highest_NQR_line_MHz": 1.46}, "Ge9": {"Vzz_1e21_V_per_m2": -1.28, "asymmetry": 0.57, "isotope": "73Ge", "quadrupole_coupling_size_MHz": 6.08, "highest_NQR_line_MHz": 0.986}, "Ge10": {"Vzz_1e21_V_per_m2": -1.24, "asymmetry": 0.22, "isotope": "73Ge", "quadrupole_coupling_size_MHz": 5.87, "highest_NQR_line_MHz": 0.975}, "Ge11": {"Vzz_1e21_V_per_m2": -10.3, "asymmetry": 0.61, "isotope": "73Ge", "quadrupole_coupling_size_MHz": 49.0, "highest_NQR_line_MHz": 7.92}, "Ge12": {"Vzz_1e21_V_per_m2": 2.37, "asymmetry": 0.44, "isotope": "73Ge", "quadrupole_coupling_size_MHz": 11.2, "highest_NQR_line_MHz": 1.84}, "Ge13": {"Vzz_1e21_V_per_m2": 3.69, "asymmetry": 0.87, "isotope": "73Ge", "quadrupole_coupling_size_MHz": 17.5, "highest_NQR_line_MHz": 2.73}, "Si1": {"Vzz_1e21_V_per_m2": 0.9, "asymmetry": 0.43}, "Si2": {"Vzz_1e21_V_per_m2": 1.01, "asymmetry": 0.28}, "Si3": {"Vzz_1e21_V_per_m2": 1.52, "asymmetry": 0.61}, "Si4": {"Vzz_1e21_V_per_m2": 0.68, "asymmetry": 0.16}, "Si5": {"Vzz_1e21_V_per_m2": -0.68, "asymmetry": 0.18}, "Si6": {"Vzz_1e21_V_per_m2": -2.11, "asymmetry": 0.82}, "Si7": {"Vzz_1e21_V_per_m2": 1.53, "asymmetry": 0.76}, "Si8": {"Vzz_1e21_V_per_m2": -0.69, "asymmetry": 0.82}, "Si9": {"Vzz_1e21_V_per_m2": -2.6, "asymmetry": 0.7}, "Si10": {"Vzz_1e21_V_per_m2": 0.86, "asymmetry": 0.11}, "Si11": {"Vzz_1e21_V_per_m2": -0.08, "asymmetry": 0.0}, "Si12": {"Vzz_1e21_V_per_m2": -0.81, "asymmetry": 0.64}, "Si13": {"Vzz_1e21_V_per_m2": 1.34, "asymmetry": 0.14}, "Si14": {"Vzz_1e21_V_per_m2": -0.69, "asymmetry": 0.85}, "Si15": {"Vzz_1e21_V_per_m2": -0.84, "asymmetry": 0.43}, "Si16": {"Vzz_1e21_V_per_m2": -1.08, "asymmetry": 0.42}, "Si17": {"Vzz_1e21_V_per_m2": 0.77, "asymmetry": 0.11}, "P": {"Vzz_1e21_V_per_m2": -7.07, "asymmetry": 0.31}}}, "ground_state": {"method": "r²SCAN", "program": "dft", "energy_above_hull_meV_per_atom": 58, "magnetic_order": "none"}, "notes_on_the_results": {"notes": ["By Löwdin's projections, Cu's d orbitals hold 9.66 electrons, and dxy + dx²−y² − (dxz + dyz)/2 − dz² is −0.02, with z along the axis of Vzz. These counts move charge from anions to cations, so they compare only between sites with like neighbours, and to about 0.03 electron. A positive imbalance makes Vzz more positive, but uneven p orbitals, which aren't counted, often outweigh it.", "At Ge1, Ge2, Ge3, Ge4, Ge5, Ge6, Ge7, Ge8, Ge9, Ge10, Ge11, Ge12, Ge13, Si1, Si2, Si3, Si4, Si5, Si6, Si7, Si8, Si9, Si10, Si11, Si12, Si13, Si14, Si15, Si16, Si17 and P, a coarser mesh of k-points may change the gradient by up to a quarter, or by 0.04 × 10²¹ V/m² where it is small.", "Where the asymmetry is near 1, Vzz's sign and axis say little."]}, "run_times": {"this_property": ["r²SCAN single point with electric field gradients, 2 runs (32 atoms): 41 s (80 k-points) and 97 s (160 k-points) on 16 vCPUs (Intel Xeon).", "r²SCAN single point (32 atoms, 140 k-points): 2.1 min on 16 vCPUs (Intel Xeon).", "Together these used 71 vCPU-minutes."]}}